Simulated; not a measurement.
{"series": "On α-AlF₃(01-12) at its sixfold site, one Al atom takes 1 of an anionic ligand in exchange for the surface's halide", "what_changes": "the ligand", "about": "These values are gathered from the members' own records, and the series may have further members that aren't given here. A pair of members is compared in the methods that have both. The methods disagree on it if two put it in opposite orders, each by more than any stated margin, and it's otherwise too close to tell if one is within that margin. Signs are counted likewise. A percentage is null where the mean size is within the margin. Agreement between methods doesn't show that they're right.", "quantities": [{"quantity": "the energy to take up the last ligand from its acid, in eV", "methods_and_checks": ["A model of a step in thermal atomic layer etching. Materials and reagents are varied systematically, so this pair needn't be a known or workable etch. Each value is the energy of its equation's right side less the left, so a large positive one is a very unfavourable step. What isn't in square brackets is a gas. Each gas is the one written molecule, though some would condense or form dimers, as those of Al and Ga do strongly. Plane-wave PAW DFT, with no zero-point terms. Learned potentials proposed the structures, r²SCAN+rVV10 converged them, and any other method is a single point on those. RPBE has no dispersion term, so can put a state that dispersion binds, as it does a large adsorbed molecule, far too high. This sort missed our check against the temperatures at which chlorosilanes and TiCl₄ begin to etch fluoride powders, which tests only an order. Over 17 cases, the energy of an atom's whole removal from one flat face in r²SCAN+rVV10 put 28 of 38 like pairs (74%) in the measured order, where the mark was 75% and chance gives 50%. Those cases rest on seven slabs, and no other ligand or sort of surface was tested. With two or more ligands on the atom, one search alone can miss a far lower form. "], "members": [{"member": "Br", "note": "[surface] + HBr → [Al with 1 Br] + HF.", "HSE06-D3(BJ)": 0.24, "RPBE": 0.48, "ωB97M-V": 0.33}, {"member": "CF₃COO", "note": "[surface] + CF₃COOH → [Al with 1 CF₃COO] + HF.", "r²SCAN+rVV10": -1.06, "HSE06-D3(BJ)": -1.0, "rev-vdW-DF2": -0.91, "RPBE": -0.37, "ωB97M-V": -1.08}, {"member": "CH₃", "note": "[surface] + CH₄ → [Al with 1 CH₃] + HF.", "r²SCAN+rVV10": 2.17, "HSE06-D3(BJ)": 2.0, "rev-vdW-DF2": 2.01, "RPBE": 2.06, "ωB97M-V": 2.06}, {"member": "CH₃COO", "note": "[surface] + CH₃COOH → [Al with 1 CH₃COO] + HF.", "r²SCAN+rVV10": -1.26, "HSE06-D3(BJ)": -1.21, "rev-vdW-DF2": -1.12, "RPBE": -0.57, "ωB97M-V": -1.28}, {"member": "Cl", "note": "[surface] + HCl → [Al with 1 Cl] + HF.", "r²SCAN+rVV10": 0.35, "HSE06-D3(BJ)": 0.25, "rev-vdW-DF2": 0.35, "RPBE": 0.42, "ωB97M-V": 0.31}, {"member": "C₂H₅", "note": "[surface] + C₂H₆ → [Al with 1 C₂H₅] + HF.", "r²SCAN+rVV10": 2.07, "HSE06-D3(BJ)": 1.96, "rev-vdW-DF2": 1.98, "RPBE": 2.33, "ωB97M-V": 1.98}, {"member": "H", "note": "[surface] + H₂ → [Al with 1 H] + HF.", "r²SCAN+rVV10": 1.97, "HSE06-D3(BJ)": 1.76, "rev-vdW-DF2": 1.81, "RPBE": 1.67, "ωB97M-V": 1.85}, {"member": "HCOO", "note": "[surface] + HCOOH → [Al with 1 HCOO] + HF.", "r²SCAN+rVV10": -1.12, "HSE06-D3(BJ)": -1.06, "rev-vdW-DF2": -0.97, "RPBE": -0.48, "ωB97M-V": -1.13}, {"member": "I", "note": "[surface] + HI → [Al with 1 I] + HF.", "r²SCAN+rVV10": 0.51, "HSE06-D3(BJ)": 0.31, "rev-vdW-DF2": 0.51, "RPBE": 0.65, "ωB97M-V": 0.45}, {"member": "Me₂amd", "note": "[surface] + H(Me₂amd) → [Al with 1 Me₂amd] + HF. Me₂amd is N,N'-dimethylacetamidinate.", "r²SCAN+rVV10": -0.95, "HSE06-D3(BJ)": -0.92, "rev-vdW-DF2": -0.82, "RPBE": 0.23, "ωB97M-V": -1.0}, {"member": "NH₂", "note": "[surface] + NH₃ → [Al with 1 NH₂] + HF.", "r²SCAN+rVV10": 0.5, "rev-vdW-DF2": 0.42, "RPBE": 0.59, "ωB97M-V": 0.44}, {"member": "NMe₂", "note": "[surface] + HNMe₂ → [Al with 1 NMe₂] + HF. NMe₂ is dimethylamide.", "r²SCAN+rVV10": 1.11, "HSE06-D3(BJ)": 1.13, "rev-vdW-DF2": 1.1, "RPBE": 1.73, "ωB97M-V": 1.13}, {"member": "OH", "note": "[surface] + H₂O → [Al with 1 OH] + HF.", "r²SCAN+rVV10": 0.09, "HSE06-D3(BJ)": 0.06, "rev-vdW-DF2": 0.04, "RPBE": 0.18, "ωB97M-V": 0.05}, {"member": "OiPr", "note": "[surface] + iPrOH → [Al with 1 OiPr] + HF. OiPr is isopropoxide.", "r²SCAN+rVV10": -0.09, "HSE06-D3(BJ)": -0.05, "rev-vdW-DF2": -0.03, "RPBE": 0.77, "ωB97M-V": -0.15}, {"member": "SCH₃", "note": "[surface] + CH₃SH → [Al with 1 SCH₃] + HF.", "r²SCAN+rVV10": 0.79, "HSE06-D3(BJ)": 0.67, "rev-vdW-DF2": 0.74, "RPBE": 1.1, "ωB97M-V": 0.77}, {"member": "acac", "note": "[surface] + Hacac → [Al with 1 acac] + HF. acac is acetylacetonate.", "r²SCAN+rVV10": -1.25, "HSE06-D3(BJ)": -1.23, "rev-vdW-DF2": -1.05, "RPBE": -0.24, "ωB97M-V": -1.33}, {"member": "acnac", "note": "[surface] + Hacnac → [Al with 1 acnac] + HF. acnac is 4-iminopent-2-en-2-olate.", "r²SCAN+rVV10": -1.03, "HSE06-D3(BJ)": -0.97, "rev-vdW-DF2": -0.81, "RPBE": 0.25, "ωB97M-V": -1.1}, {"member": "dmae", "note": "[surface] + Hdmae → [Al with 1 dmae] + HF. dmae is 2-dimethylaminoethoxide.", "r²SCAN+rVV10": -0.97, "HSE06-D3(BJ)": -0.86, "rev-vdW-DF2": -0.78, "RPBE": 0.54, "ωB97M-V": -1.05}, {"member": "hfac", "note": "[surface] + Hhfac → [Al with 1 hfac] + HF. hfac is hexafluoroacetylacetonate.", "r²SCAN+rVV10": -1.24, "HSE06-D3(BJ)": -0.94, "rev-vdW-DF2": -0.86, "ωB97M-V": -1.2}, {"member": "tfac", "note": "[surface] + Htfac → [Al with 1 tfac] + HF. tfac is trifluoroacetylacetonate.", "r²SCAN+rVV10": -1.47, "HSE06-D3(BJ)": -1.22, "rev-vdW-DF2": -1.11, "RPBE": 0.13, "ωB97M-V": -1.49}]}, {"quantity": "the energy for the atom to leave with its ligands, in eV", "methods_and_checks": ["A model of a step in thermal atomic layer etching. Materials and reagents are varied systematically, so this pair needn't be a known or workable etch. Each value is the energy of its equation's right side less the left, so a large positive one is a very unfavourable step. What isn't in square brackets is a gas. Each gas is the one written molecule, though some would condense or form dimers, as those of Al and Ga do strongly. Plane-wave PAW DFT, with no zero-point terms. Learned potentials proposed the structures, r²SCAN+rVV10 converged them, and any other method is a single point on those. RPBE has no dispersion term, so can put a state that dispersion binds, as it does a large adsorbed molecule, far too high. This sort missed our check against the temperatures at which chlorosilanes and TiCl₄ begin to etch fluoride powders, which tests only an order. Over 17 cases, the energy of an atom's whole removal from one flat face in r²SCAN+rVV10 put 28 of 38 like pairs (74%) in the measured order, where the mark was 75% and chance gives 50%. Those cases rest on seven slabs, and no other ligand or sort of surface was tested. With two or more ligands on the atom, one search alone can miss a far lower form. "], "members": [{"member": "Br", "note": "[Al with 1 Br] → [vacancy] + AlF₂Br. In r²SCAN+rVV10 the vacancy can heal by 0.8 eV.", "r²SCAN+rVV10": 5.59, "HSE06-D3(BJ)": 5.2, "rev-vdW-DF2": 4.67, "RPBE": 3.03, "ωB97M-V": 5.41}, {"member": "CF₃COO", "note": "[Al with 1 CF₃COO] → [vacancy] + AlF₂(CF₃COO). In r²SCAN+rVV10 the vacancy can heal by 0.8 eV.", "r²SCAN+rVV10": 6.59, "HSE06-D3(BJ)": 6.07, "rev-vdW-DF2": 5.57, "RPBE": 3.61, "ωB97M-V": 6.39}, {"member": "CH₃", "note": "[Al with 1 CH₃] → [vacancy] + AlF₂(CH₃). In r²SCAN+rVV10 the vacancy can heal by 0.8 eV.", "r²SCAN+rVV10": 5.36, "HSE06-D3(BJ)": 4.93, "rev-vdW-DF2": 4.47, "RPBE": 2.89, "ωB97M-V": 5.15}, {"member": "CH₃COO", "note": "[Al with 1 CH₃COO] → [vacancy] + AlF₂(CH₃COO). In r²SCAN+rVV10 the vacancy can heal by 0.8 eV.", "r²SCAN+rVV10": 6.52, "HSE06-D3(BJ)": 6.02, "rev-vdW-DF2": 5.53, "RPBE": 3.58, "ωB97M-V": 6.33}, {"member": "Cl", "note": "[Al with 1 Cl] → [vacancy] + AlF₂Cl. In r²SCAN+rVV10 the vacancy can heal by 0.8 eV.", "r²SCAN+rVV10": 5.62, "HSE06-D3(BJ)": 5.21, "rev-vdW-DF2": 4.7, "RPBE": 3.1, "ωB97M-V": 5.42}, {"member": "C₂H₅", "note": "[Al with 1 C₂H₅] → [vacancy] + AlF₂(C₂H₅). In r²SCAN+rVV10 the vacancy can heal by 0.8 eV.", "r²SCAN+rVV10": 5.56, "HSE06-D3(BJ)": 5.07, "rev-vdW-DF2": 4.6, "RPBE": 2.74, "ωB97M-V": 5.34}, {"member": "H", "note": "[Al with 1 H] → [vacancy] + AlHF₂. In r²SCAN+rVV10 the vacancy can heal by 0.8 eV.", "r²SCAN+rVV10": 5.41, "HSE06-D3(BJ)": 4.98, "rev-vdW-DF2": 4.52, "RPBE": 3.08, "ωB97M-V": 5.18}, {"member": "HCOO", "note": "[Al with 1 HCOO] → [vacancy] + AlF₂(HCOO). In r²SCAN+rVV10 the vacancy can heal by 0.8 eV.", "r²SCAN+rVV10": 6.53, "HSE06-D3(BJ)": 6.01, "rev-vdW-DF2": 5.53, "RPBE": 3.63, "ωB97M-V": 6.32}, {"member": "I", "note": "[Al with 1 I] → [vacancy] + AlF₂I. In r²SCAN+rVV10 the vacancy can heal by 0.8 eV.", "r²SCAN+rVV10": 5.57, "HSE06-D3(BJ)": 5.2, "rev-vdW-DF2": 4.65, "RPBE": 2.94, "ωB97M-V": 5.39}, {"member": "Me₂amd", "note": "[Al with 1 Me₂amd] → [vacancy] + AlF₂(Me₂amd). In r²SCAN+rVV10 the vacancy can heal by 0.8 eV.", "r²SCAN+rVV10": 6.3, "HSE06-D3(BJ)": 5.74, "rev-vdW-DF2": 5.27, "RPBE": 2.84, "ωB97M-V": 6.13}, {"member": "NH₂", "note": "[Al with 1 NH₂] → [vacancy] + AlF₂(NH₂). In r²SCAN+rVV10 the vacancy can heal by 0.8 eV.", "r²SCAN+rVV10": 6.12, "HSE06-D3(BJ)": 5.72, "rev-vdW-DF2": 5.22, "RPBE": 3.57, "ωB97M-V": 5.9}, {"member": "NMe₂", "note": "[Al with 1 NMe₂] → [vacancy] + AlF₂(NMe₂). In r²SCAN+rVV10 the vacancy can heal by 0.8 eV.", "r²SCAN+rVV10": 5.54, "HSE06-D3(BJ)": 5.0, "rev-vdW-DF2": 4.56, "RPBE": 2.52, "ωB97M-V": 5.26}, {"member": "OH", "note": "[Al with 1 OH] → [vacancy] + AlF₂(OH). In r²SCAN+rVV10 the vacancy can heal by 0.8 eV.", "r²SCAN+rVV10": 6.13, "HSE06-D3(BJ)": 5.67, "rev-vdW-DF2": 5.21, "RPBE": 3.6, "ωB97M-V": 5.91}, {"member": "OiPr", "note": "[Al with 1 OiPr] → [vacancy] + AlF₂(OiPr). In r²SCAN+rVV10 the vacancy can heal by 0.8 eV.", "r²SCAN+rVV10": 6.32, "HSE06-D3(BJ)": 5.78, "rev-vdW-DF2": 5.3, "RPBE": 3.07, "ωB97M-V": 6.12}, {"member": "SCH₃", "note": "[Al with 1 SCH₃] → [vacancy] + AlF₂(SCH₃). In r²SCAN+rVV10 the vacancy can heal by 0.8 eV.", "r²SCAN+rVV10": 5.69, "HSE06-D3(BJ)": 5.27, "rev-vdW-DF2": 4.78, "RPBE": 2.9, "ωB97M-V": 5.49}, {"member": "acac", "note": "[Al with 1 acac] → [vacancy] + AlF₂(acac). In r²SCAN+rVV10 the vacancy can heal by 0.8 eV.", "r²SCAN+rVV10": 5.81, "HSE06-D3(BJ)": 5.33, "rev-vdW-DF2": 4.82, "RPBE": 2.67, "ωB97M-V": 5.64}, {"member": "acnac", "note": "[Al with 1 acnac] → [vacancy] + AlF₂(acnac). In r²SCAN+rVV10 the vacancy can heal by 0.8 eV.", "r²SCAN+rVV10": 5.71, "HSE06-D3(BJ)": 5.18, "rev-vdW-DF2": 4.68, "RPBE": 2.28, "ωB97M-V": 5.56}, {"member": "dmae", "note": "[Al with 1 dmae] → [vacancy] + AlF₂(dmae). In r²SCAN+rVV10 the vacancy can heal by 0.8 eV.", "r²SCAN+rVV10": 5.82, "HSE06-D3(BJ)": 5.28, "rev-vdW-DF2": 4.81, "RPBE": 2.27, "ωB97M-V": 5.68}, {"member": "hfac", "note": "[Al with 1 hfac] → [vacancy] + AlF₂(hfac). In r²SCAN+rVV10 the vacancy can heal by 0.8 eV.", "r²SCAN+rVV10": 6.05, "HSE06-D3(BJ)": 5.31, "rev-vdW-DF2": 4.87, "RPBE": 2.29, "ωB97M-V": 5.79}, {"member": "tfac", "note": "[Al with 1 tfac] → [vacancy] + AlF₂(tfac). In r²SCAN+rVV10 the vacancy can heal by 0.8 eV.", "r²SCAN+rVV10": 6.19, "HSE06-D3(BJ)": 5.48, "rev-vdW-DF2": 5.04, "RPBE": 2.46, "ωB97M-V": 5.95}], "agreement": {"margin": 0.03, "all methods but RPBE": {"on_each_member's_sign": {"agree": 20, "disagree": 0}, "on_each_pair's_order": {"agree": 167, "disagree": 4, "too_close_to_tell": 19}}, "all methods": {"on_each_member's_sign": {"agree": 20, "disagree": 0}, "on_each_pair's_order": {"agree": 102, "disagree": 64, "too_close_to_tell": 24}}, "HSE06-D3(BJ) against r²SCAN+rVV10": {"on_each_member's_sign": {"agree": 20, "disagree": 0}, "on_each_pair's_order": {"agree": 168, "disagree": 2, "too_close_to_tell": 20}, "mean_difference": -0.499, "mean_absolute_difference_as_percent_of_the_mean_size": 8.4, "mean_absolute_difference_in_changes_between_members_as_percent_of_their_mean_size": 22.9}, "rev-vdW-DF2 against r²SCAN+rVV10": {"on_each_member's_sign": {"agree": 20, "disagree": 0}, "on_each_pair's_order": {"agree": 173, "disagree": 2, "too_close_to_tell": 15}, "mean_difference": -0.982, "mean_absolute_difference_as_percent_of_the_mean_size": 16.6, "mean_absolute_difference_in_changes_between_members_as_percent_of_their_mean_size": 19.0}, "ωB97M-V against r²SCAN+rVV10": {"on_each_member's_sign": {"agree": 20, "disagree": 0}, "on_each_pair's_order": {"agree": 177, "disagree": 0, "too_close_to_tell": 13}, "mean_difference": -0.204, "mean_absolute_difference_as_percent_of_the_mean_size": 3.4, "mean_absolute_difference_in_changes_between_members_as_percent_of_their_mean_size": 8.5}, "RPBE against r²SCAN+rVV10": {"on_each_member's_sign": {"agree": 20, "disagree": 0}, "on_each_pair's_order": {"agree": 104, "disagree": 62, "too_close_to_tell": 24}, "mean_difference": -2.97, "mean_absolute_difference_as_percent_of_the_mean_size": 50.1, "mean_absolute_difference_in_changes_between_members_as_percent_of_their_mean_size": 111.6}}}, {"quantity": "the energy of the whole removal from this site, in eV", "methods_and_checks": ["A model of a step in thermal atomic layer etching. Materials and reagents are varied systematically, so this pair needn't be a known or workable etch. Each value is the energy of its equation's right side less the left, so a large positive one is a very unfavourable step. What isn't in square brackets is a gas. Each gas is the one written molecule, though some would condense or form dimers, as those of Al and Ga do strongly. Plane-wave PAW DFT, with no zero-point terms. Learned potentials proposed the structures, r²SCAN+rVV10 converged them, and any other method is a single point on those. RPBE has no dispersion term, so can put a state that dispersion binds, as it does a large adsorbed molecule, far too high. This sort missed our check against the temperatures at which chlorosilanes and TiCl₄ begin to etch fluoride powders, which tests only an order. Over 17 cases, the energy of an atom's whole removal from one flat face in r²SCAN+rVV10 put 28 of 38 like pairs (74%) in the measured order, where the mark was 75% and chance gives 50%. Those cases rest on seven slabs, and no other ligand or sort of surface was tested. With two or more ligands on the atom, one search alone can miss a far lower form. "], "members": [{"member": "Br", "note": "[surface] + HBr → [vacancy] + AlF₂Br + HF. In r²SCAN+rVV10 the vacancy can heal by 0.8 eV.", "r²SCAN+rVV10": 5.98, "HSE06-D3(BJ)": 5.44, "rev-vdW-DF2": 5.06, "RPBE": 3.51, "ωB97M-V": 5.74}, {"member": "CF₃COO", "note": "[surface] + CF₃COOH → [vacancy] + AlF₂(CF₃COO) + HF. In r²SCAN+rVV10 the vacancy can heal by 0.8 eV.", "r²SCAN+rVV10": 5.52, "HSE06-D3(BJ)": 5.07, "rev-vdW-DF2": 4.66, "RPBE": 3.24, "ωB97M-V": 5.31}, {"member": "CH₃", "note": "[surface] + CH₄ → [vacancy] + AlF₂(CH₃) + HF. In r²SCAN+rVV10 the vacancy can heal by 0.8 eV.", "r²SCAN+rVV10": 7.53, "HSE06-D3(BJ)": 6.93, "rev-vdW-DF2": 6.48, "RPBE": 4.95, "ωB97M-V": 7.21}, {"member": "CH₃COO", "note": "[surface] + CH₃COOH → [vacancy] + AlF₂(CH₃COO) + HF. In r²SCAN+rVV10 the vacancy can heal by 0.8 eV.", "r²SCAN+rVV10": 5.26, "HSE06-D3(BJ)": 4.8, "rev-vdW-DF2": 4.41, "RPBE": 3.01, "ωB97M-V": 5.04}, {"member": "Cl", "note": "[surface] + HCl → [vacancy] + AlF₂Cl + HF. In r²SCAN+rVV10 the vacancy can heal by 0.8 eV.", "r²SCAN+rVV10": 5.97, "HSE06-D3(BJ)": 5.46, "rev-vdW-DF2": 5.05, "RPBE": 3.51, "ωB97M-V": 5.73}, {"member": "C₂H₅", "note": "[surface] + C₂H₆ → [vacancy] + AlF₂(C₂H₅) + HF. In r²SCAN+rVV10 the vacancy can heal by 0.8 eV.", "r²SCAN+rVV10": 7.63, "HSE06-D3(BJ)": 7.03, "rev-vdW-DF2": 6.57, "RPBE": 5.06, "ωB97M-V": 7.32}, {"member": "H", "note": "[surface] + H₂ → [vacancy] + AlHF₂ + HF. In r²SCAN+rVV10 the vacancy can heal by 0.8 eV.", "r²SCAN+rVV10": 7.38, "HSE06-D3(BJ)": 6.74, "rev-vdW-DF2": 6.33, "RPBE": 4.75, "ωB97M-V": 7.03}, {"member": "HCOO", "note": "[surface] + HCOOH → [vacancy] + AlF₂(HCOO) + HF. In r²SCAN+rVV10 the vacancy can heal by 0.8 eV.", "r²SCAN+rVV10": 5.4, "HSE06-D3(BJ)": 4.96, "rev-vdW-DF2": 4.55, "RPBE": 3.15, "ωB97M-V": 5.19}, {"member": "I", "note": "[surface] + HI → [vacancy] + AlF₂I + HF. In r²SCAN+rVV10 the vacancy can heal by 0.8 eV.", "r²SCAN+rVV10": 6.08, "HSE06-D3(BJ)": 5.52, "rev-vdW-DF2": 5.16, "RPBE": 3.59, "ωB97M-V": 5.84}, {"member": "Me₂amd", "note": "[surface] + H(Me₂amd) → [vacancy] + AlF₂(Me₂amd) + HF. In r²SCAN+rVV10 the vacancy can heal by 0.8 eV.", "r²SCAN+rVV10": 5.35, "HSE06-D3(BJ)": 4.82, "rev-vdW-DF2": 4.46, "RPBE": 3.07, "ωB97M-V": 5.13}, {"member": "NH₂", "note": "[surface] + NH₃ → [vacancy] + AlF₂(NH₂) + HF. In r²SCAN+rVV10 the vacancy can heal by 0.8 eV.", "r²SCAN+rVV10": 6.62, "HSE06-D3(BJ)": 6.1, "rev-vdW-DF2": 5.64, "RPBE": 4.17, "ωB97M-V": 6.34}, {"member": "NMe₂", "note": "[surface] + HNMe₂ → [vacancy] + AlF₂(NMe₂) + HF. In r²SCAN+rVV10 the vacancy can heal by 0.8 eV.", "r²SCAN+rVV10": 6.65, "HSE06-D3(BJ)": 6.13, "rev-vdW-DF2": 5.66, "RPBE": 4.24, "ωB97M-V": 6.39}, {"member": "OH", "note": "[surface] + H₂O → [vacancy] + AlF₂(OH) + HF. In r²SCAN+rVV10 the vacancy can heal by 0.8 eV.", "r²SCAN+rVV10": 6.21, "HSE06-D3(BJ)": 5.73, "rev-vdW-DF2": 5.25, "RPBE": 3.78, "ωB97M-V": 5.96}, {"member": "OiPr", "note": "[surface] + iPrOH → [vacancy] + AlF₂(OiPr) + HF. In r²SCAN+rVV10 the vacancy can heal by 0.8 eV.", "r²SCAN+rVV10": 6.23, "HSE06-D3(BJ)": 5.73, "rev-vdW-DF2": 5.26, "RPBE": 3.85, "ωB97M-V": 5.97}, {"member": "SCH₃", "note": "[surface] + CH₃SH → [vacancy] + AlF₂(SCH₃) + HF. In r²SCAN+rVV10 the vacancy can heal by 0.8 eV.", "r²SCAN+rVV10": 6.48, "HSE06-D3(BJ)": 5.93, "rev-vdW-DF2": 5.51, "RPBE": 3.99, "ωB97M-V": 6.25}, {"member": "acac", "note": "[surface] + Hacac → [vacancy] + AlF₂(acac) + HF. In r²SCAN+rVV10 the vacancy can heal by 0.8 eV.", "r²SCAN+rVV10": 4.56, "HSE06-D3(BJ)": 4.11, "rev-vdW-DF2": 3.78, "RPBE": 2.43, "ωB97M-V": 4.31}, {"member": "acnac", "note": "[surface] + Hacnac → [vacancy] + AlF₂(acnac) + HF. In r²SCAN+rVV10 the vacancy can heal by 0.8 eV.", "r²SCAN+rVV10": 4.68, "HSE06-D3(BJ)": 4.21, "rev-vdW-DF2": 3.87, "RPBE": 2.53, "ωB97M-V": 4.45}, {"member": "dmae", "note": "[surface] + Hdmae → [vacancy] + AlF₂(dmae) + HF. In r²SCAN+rVV10 the vacancy can heal by 0.8 eV.", "r²SCAN+rVV10": 4.85, "HSE06-D3(BJ)": 4.42, "rev-vdW-DF2": 4.03, "RPBE": 2.8, "ωB97M-V": 4.63}, {"member": "hfac", "note": "[surface] + Hhfac → [vacancy] + AlF₂(hfac) + HF. In r²SCAN+rVV10 the vacancy can heal by 0.8 eV.", "r²SCAN+rVV10": 4.81, "HSE06-D3(BJ)": 4.37, "rev-vdW-DF2": 4.01, "RPBE": 2.67, "ωB97M-V": 4.59}, {"member": "tfac", "note": "[surface] + Htfac → [vacancy] + AlF₂(tfac) + HF. In r²SCAN+rVV10 the vacancy can heal by 0.8 eV.", "r²SCAN+rVV10": 4.72, "HSE06-D3(BJ)": 4.27, "rev-vdW-DF2": 3.93, "RPBE": 2.59, "ωB97M-V": 4.47}], "agreement": {"margin": 0.03, "all methods but RPBE": {"on_each_member's_sign": {"agree": 20, "disagree": 0}, "on_each_pair's_order": {"agree": 184, "disagree": 0, "too_close_to_tell": 6}}, "all methods": {"on_each_member's_sign": {"agree": 20, "disagree": 0}, "on_each_pair's_order": {"agree": 184, "disagree": 0, "too_close_to_tell": 6}}, "HSE06-D3(BJ) against r²SCAN+rVV10": {"on_each_member's_sign": {"agree": 20, "disagree": 0}, "on_each_pair's_order": {"agree": 186, "disagree": 0, "too_close_to_tell": 4}, "mean_difference": -0.507, "mean_absolute_difference_as_percent_of_the_mean_size": 8.6, "mean_absolute_difference_in_changes_between_members_as_percent_of_their_mean_size": 6.3}, "rev-vdW-DF2 against r²SCAN+rVV10": {"on_each_member's_sign": {"agree": 20, "disagree": 0}, "on_each_pair's_order": {"agree": 186, "disagree": 0, "too_close_to_tell": 4}, "mean_difference": -0.912, "mean_absolute_difference_as_percent_of_the_mean_size": 15.5, "mean_absolute_difference_in_changes_between_members_as_percent_of_their_mean_size": 9.4}, "ωB97M-V against r²SCAN+rVV10": {"on_each_member's_sign": {"agree": 20, "disagree": 0}, "on_each_pair's_order": {"agree": 186, "disagree": 0, "too_close_to_tell": 4}, "mean_difference": -0.251, "mean_absolute_difference_as_percent_of_the_mean_size": 4.2, "mean_absolute_difference_in_changes_between_members_as_percent_of_their_mean_size": 3.6}, "RPBE against r²SCAN+rVV10": {"on_each_member's_sign": {"agree": 20, "disagree": 0}, "on_each_pair's_order": {"agree": 187, "disagree": 0, "too_close_to_tell": 3}, "mean_difference": -2.35, "mean_absolute_difference_as_percent_of_the_mean_size": 39.9, "mean_absolute_difference_in_changes_between_members_as_percent_of_their_mean_size": 18.0}}}, {"quantity": "the energy of the whole removal from the bulk crystal, in eV", "methods_and_checks": ["A model of a step in thermal atomic layer etching. Materials and reagents are varied systematically, so this pair needn't be a known or workable etch. Each value is the energy of its equation's right side less the left, so a large positive one is a very unfavourable step. What isn't in square brackets is a gas. Each gas is the one written molecule, though some would condense or form dimers, as those of Al and Ga do strongly. Plane-wave PAW DFT, with no zero-point terms. Learned potentials proposed the structures, r²SCAN+rVV10 converged them, and any other method is a single point on those. RPBE has no dispersion term, so can put a state that dispersion binds, as it does a large adsorbed molecule, far too high. This sort missed our check against the temperatures at which chlorosilanes and TiCl₄ begin to etch fluoride powders, which tests only an order. Over 17 cases, the energy of an atom's whole removal from one flat face in r²SCAN+rVV10 put 28 of 38 like pairs (74%) in the measured order, where the mark was 75% and chance gives 50%. Those cases rest on seven slabs, and no other ligand or sort of surface was tested. With two or more ligands on the atom, one search alone can miss a far lower form. "], "members": [{"member": "Br", "note": "[Al's share of the crystal] + HBr → AlF₂Br + HF.", "r²SCAN+rVV10": 3.65, "HSE06-D3(BJ)": 3.28, "rev-vdW-DF2": 3.07, "RPBE": 2.0, "ωB97M-V": 3.47}, {"member": "CF₃COO", "note": "[Al's share of the crystal] + CF₃COOH → AlF₂(CF₃COO) + HF.", "r²SCAN+rVV10": 3.19, "HSE06-D3(BJ)": 2.91, "rev-vdW-DF2": 2.68, "RPBE": 1.74, "ωB97M-V": 3.05}, {"member": "CH₃", "note": "[Al's share of the crystal] + CH₄ → AlF₂(CH₃) + HF.", "r²SCAN+rVV10": 5.2, "HSE06-D3(BJ)": 4.77, "rev-vdW-DF2": 4.5, "RPBE": 3.44, "ωB97M-V": 4.95}, {"member": "CH₃COO", "note": "[Al's share of the crystal] + CH₃COOH → AlF₂(CH₃COO) + HF.", "r²SCAN+rVV10": 2.93, "HSE06-D3(BJ)": 2.64, "rev-vdW-DF2": 2.42, "RPBE": 1.5, "ωB97M-V": 2.77}, {"member": "Cl", "note": "[Al's share of the crystal] + HCl → AlF₂Cl + HF.", "r²SCAN+rVV10": 3.64, "HSE06-D3(BJ)": 3.29, "rev-vdW-DF2": 3.07, "RPBE": 2.01, "ωB97M-V": 3.46}, {"member": "C₂H₅", "note": "[Al's share of the crystal] + C₂H₆ → AlF₂(C₂H₅) + HF.", "r²SCAN+rVV10": 5.3, "HSE06-D3(BJ)": 4.87, "rev-vdW-DF2": 4.59, "RPBE": 3.56, "ωB97M-V": 5.05}, {"member": "H", "note": "[Al's share of the crystal] + H₂ → AlHF₂ + HF.", "r²SCAN+rVV10": 5.05, "HSE06-D3(BJ)": 4.58, "rev-vdW-DF2": 4.35, "RPBE": 3.24, "ωB97M-V": 4.76}, {"member": "HCOO", "note": "[Al's share of the crystal] + HCOOH → AlF₂(HCOO) + HF.", "r²SCAN+rVV10": 3.08, "HSE06-D3(BJ)": 2.79, "rev-vdW-DF2": 2.57, "RPBE": 1.64, "ωB97M-V": 2.92}, {"member": "I", "note": "[Al's share of the crystal] + HI → AlF₂I + HF.", "r²SCAN+rVV10": 3.75, "HSE06-D3(BJ)": 3.35, "rev-vdW-DF2": 3.18, "RPBE": 2.09, "ωB97M-V": 3.58}, {"member": "Me₂amd", "note": "[Al's share of the crystal] + H(Me₂amd) → AlF₂(Me₂amd) + HF.", "r²SCAN+rVV10": 3.02, "HSE06-D3(BJ)": 2.66, "rev-vdW-DF2": 2.47, "RPBE": 1.56, "ωB97M-V": 2.86}, {"member": "NH₂", "note": "[Al's share of the crystal] + NH₃ → AlF₂(NH₂) + HF.", "r²SCAN+rVV10": 4.29, "HSE06-D3(BJ)": 3.93, "rev-vdW-DF2": 3.66, "RPBE": 2.66, "ωB97M-V": 4.07}, {"member": "NMe₂", "note": "[Al's share of the crystal] + HNMe₂ → AlF₂(NMe₂) + HF.", "r²SCAN+rVV10": 4.32, "HSE06-D3(BJ)": 3.97, "rev-vdW-DF2": 3.67, "RPBE": 2.73, "ωB97M-V": 4.12}, {"member": "OH", "note": "[Al's share of the crystal] + H₂O → AlF₂(OH) + HF.", "r²SCAN+rVV10": 3.88, "HSE06-D3(BJ)": 3.56, "rev-vdW-DF2": 3.27, "RPBE": 2.27, "ωB97M-V": 3.69}, {"member": "OiPr", "note": "[Al's share of the crystal] + iPrOH → AlF₂(OiPr) + HF.", "r²SCAN+rVV10": 3.9, "HSE06-D3(BJ)": 3.57, "rev-vdW-DF2": 3.28, "RPBE": 2.34, "ωB97M-V": 3.7}, {"member": "SCH₃", "note": "[Al's share of the crystal] + CH₃SH → AlF₂(SCH₃) + HF.", "r²SCAN+rVV10": 4.15, "HSE06-D3(BJ)": 3.77, "rev-vdW-DF2": 3.53, "RPBE": 2.49, "ωB97M-V": 3.98}, {"member": "acac", "note": "[Al's share of the crystal] + Hacac → AlF₂(acac) + HF.", "r²SCAN+rVV10": 2.24, "HSE06-D3(BJ)": 1.94, "rev-vdW-DF2": 1.79, "RPBE": 0.92, "ωB97M-V": 2.04}, {"member": "acnac", "note": "[Al's share of the crystal] + Hacnac → AlF₂(acnac) + HF.", "r²SCAN+rVV10": 2.35, "HSE06-D3(BJ)": 2.04, "rev-vdW-DF2": 1.89, "RPBE": 1.02, "ωB97M-V": 2.18}, {"member": "dmae", "note": "[Al's share of the crystal] + Hdmae → AlF₂(dmae) + HF.", "r²SCAN+rVV10": 2.52, "HSE06-D3(BJ)": 2.26, "rev-vdW-DF2": 2.05, "RPBE": 1.3, "ωB97M-V": 2.36}, {"member": "hfac", "note": "[Al's share of the crystal] + Hhfac → AlF₂(hfac) + HF.", "r²SCAN+rVV10": 2.48, "HSE06-D3(BJ)": 2.2, "rev-vdW-DF2": 2.03, "RPBE": 1.16, "ωB97M-V": 2.32}, {"member": "tfac", "note": "[Al's share of the crystal] + Htfac → AlF₂(tfac) + HF.", "r²SCAN+rVV10": 2.39, "HSE06-D3(BJ)": 2.1, "rev-vdW-DF2": 1.95, "RPBE": 1.08, "ωB97M-V": 2.2}], "agreement": {"margin": 0.03, "all methods but RPBE": {"on_each_member's_sign": {"agree": 20, "disagree": 0}, "on_each_pair's_order": {"agree": 184, "disagree": 0, "too_close_to_tell": 6}}, "all methods": {"on_each_member's_sign": {"agree": 20, "disagree": 0}, "on_each_pair's_order": {"agree": 184, "disagree": 0, "too_close_to_tell": 6}}, "HSE06-D3(BJ) against r²SCAN+rVV10": {"on_each_member's_sign": {"agree": 20, "disagree": 0}, "on_each_pair's_order": {"agree": 186, "disagree": 0, "too_close_to_tell": 4}, "mean_difference": -0.343, "mean_absolute_difference_as_percent_of_the_mean_size": 9.6, "mean_absolute_difference_in_changes_between_members_as_percent_of_their_mean_size": 6.0}, "rev-vdW-DF2 against r²SCAN+rVV10": {"on_each_member's_sign": {"agree": 20, "disagree": 0}, "on_each_pair's_order": {"agree": 186, "disagree": 0, "too_close_to_tell": 4}, "mean_difference": -0.566, "mean_absolute_difference_as_percent_of_the_mean_size": 15.9, "mean_absolute_difference_in_changes_between_members_as_percent_of_their_mean_size": 9.3}, "ωB97M-V against r²SCAN+rVV10": {"on_each_member's_sign": {"agree": 20, "disagree": 0}, "on_each_pair's_order": {"agree": 186, "disagree": 0, "too_close_to_tell": 4}, "mean_difference": -0.19, "mean_absolute_difference_as_percent_of_the_mean_size": 5.3, "mean_absolute_difference_in_changes_between_members_as_percent_of_their_mean_size": 3.6}, "RPBE against r²SCAN+rVV10": {"on_each_member's_sign": {"agree": 20, "disagree": 0}, "on_each_pair's_order": {"agree": 187, "disagree": 0, "too_close_to_tell": 3}, "mean_difference": -1.53, "mean_absolute_difference_as_percent_of_the_mean_size": 42.9, "mean_absolute_difference_in_changes_between_members_as_percent_of_their_mean_size": 17.8}}}]}